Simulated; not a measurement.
{"formula": "Rb3TlNp3S8", "space_group": "R-3m", "property": "effective masses", "method": {"name": "r²SCAN+rVV10 without spin–orbit coupling or phonons, as the bare bands' conductivity masses, averaged over each edge's carriers at 300 K", "program": "The DFT code and BoltzTraP2 26.3.1", "known_error": "We have no test on magnets or on bands as narrow as its electrons', whose masses depend strongly on the functional, and whose real carriers often hop as small polarons."}, "notes": ["A carrier's mass is the harmonic mean over directions.", "The distance to the next band is the least at one k-point, among the states within 0.1 eV of the edge.", "A density-of-states mass is that of one band with both spins which would hold as many carriers.", "The moments are held in their order, which a real crystal may have lost at 300 K. Another order, even of nearly the same energy, can halve or double a heavy mass.", "Values are capped at 50 mₑ. A heavier mass is only rough, and the interpolation's noise can make it far too light.", "In reality an actinide's 5f bands are much changed by spin–orbit coupling and by correlation, which are left out, so the figures for any edge that is made of them are only a rough guide.", "Coordinates of k are in the reciprocal axes of the conventional cell.", "The remaining notes are on the crystal's structure and ground state.", "A partly filled 5f shell has several states in r²SCAN, and a calculation can end in one that is up to 0.1 eV per atom above the lowest, with another gap and another ranking of the magnetic orders.", "The ground state's moments on neptunium are the spins alone, without the orbital moments that spin–orbit coupling brings. The real moments on neptunium, and their order, may be quite different, or they may vanish.", "r²SCAN puts the filled 5f levels of neptunium too high and the empty ones too low, so the real gap may be much wider than r²SCAN's. The ground state leaves out spin–orbit coupling, which may narrow or close its gap.", "r²SCAN+rVV10 can choose the wrong magnetic order, or give one to a crystal that really has none."], "caution": "Some of these results are doubtful; see the notes after them.", "structure": {"cell": {"a": 8.292, "c": 22.342}, "sites": [["Rb", "9d", 0.5, 0, 0.5], ["Tl", "3a", 0, 0, 0], ["Np", "9e", 0.5, 0, 0], ["S", "6c", 0, 0, 0.2673], ["S", "18h", 0.1494, 0.8506, 0.6025]], "relaxed_in": "r²SCAN+rVV10", "starting_structure": "a calculated one from the Alexandria database"}, "values": {"electron_mass_mₑ": 19, "electron_masses_by_direction_mₑ": {"in the ab plane": 13, "along c": "over 50"}, "electron_density_of_states_mass_mₑ": 16, "effective_density_of_conduction_states_at_300_K_per_cm3": 1.6e+21, "conduction_bottom_at": "near k = (0.21, 0.21, 0)", "distance_to_the_next_conduction_band_of_its_spin_eV": 0.0, "distance_to_the_conduction_bottom_of_the_other_spin_eV": 0.98, "hole_mass_mₑ": 1.5, "hole_masses_by_direction_mₑ": {"in the ab plane": 1.0, "along c": 22}, "hole_density_of_states_mass_mₑ": 3.9, "effective_density_of_valence_states_at_300_K_per_cm3": 1.9e+20, "valence_top_at": "near k = (0.33, 0.38, 0.13)", "distance_to_the_next_valence_band_of_its_spin_eV": 1.18, "distance_to_the_valence_top_of_the_other_spin_eV": 0.29}, "ground_state": {"method": "r²SCAN+rVV10", "program": "dft", "energy_above_hull_meV_per_atom": 68, "magnetic_order": "ferromagnetic", "kind_of_order_is_decided_in_this_method": false}, "notes_on_the_results": {"notes": ["Electrons, whose edge lies at a point near k = (0.21, 0.21, 0): 12.9 mₑ in the ab plane and 210 along c, with a harmonic mean of 18.7. Their density-of-states mass, that of one band with both spins which would hold as many carriers as all their valleys do, is 15.8 mₑ. At the edge's own wavevector, the next band of its spin lies 0.06 eV higher. Among the states within 0.1 eV of the edge, that vertical distance falls to zero. The other spin's edge lies about 0.98 eV higher.", "HSE06 puts the conduction bottom at zone-boundary point k = (0.5, 0, 0.5), so the electrons' masses may differ from these.", "The gap of these bands, 0.30 eV, is well under HSE06's, 0.82, so their edges may be other states than the real ones, or have other shapes.", "The remaining notes are on the crystal's structure and ground state.", "The magnetic order is undecided, since the runs disagree on how the lowest states rank.", "The magnetic order is in doubt, since the runs that ranked the orders may have filled the orbitals differently."]}, "run_times": {"this_property": ["r²SCAN+rVV10 single point with band energies, 6 runs (15 atoms, 108 k-points, spin-polarised): from 3.3 min (bands at 320 k-points) to 9.3 min (bands at 256 k-points) on 16 vCPUs, summing to 42 min.", "BoltzTraP2, band interpolation and Boltzmann transport (15 atoms, 9 bands, 372 irreducible k-points): 6 s on 4 vCPUs (AMD EPYC).", "Together these used 11 vCPU-hours."]}}